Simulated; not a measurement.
{"formula": "Ge5Si11", "space_group": "Cm", "property": "point defect", "of": {"defect": "C on Ge's site", "site": ["Ge", "2a", 0.528, 0, 0.6073]}, "method": {"name": "r²SCAN supercell at one k-point, searched from several starting structures in PBEsol, corrected for its size, and set against HSE06's band edges", "program": "VASP 6.6.1, with our DFT code for the band edges and the permittivity, and pydefect 0.10.1 for the correction"}, "notes": ["An electron that might trap itself beside it wasn't sought. Only the nearest neighbours are listed, so longer bonds may be left out."], "structure": {"cell": {"a": 27.809, "b": 3.895, "c": 13.492, "beta": 113.83}, "sites": [["Ge", "2a", 0, 0, 0], ["Ge", "2a", 0.028, 0, 0.3565], ["Ge", "2a", 0.1241, 0, 0.4375], ["Ge", "2a", 0.4036, 0, 0.1725], ["Ge", "2a", 0.528, 0, 0.6073], ["Ge", "2a", 0.6534, 0, 0.0443], ["Ge", "2a", 0.7478, 0, 0.6263], ["Ge", "2a", 0.7795, 0, 0.4808], ["Ge", "2a", 0.8702, 0, 0.0582], ["Ge", "2a", 0.9038, 0, 0.9169], ["Si", "2a", 0.0295, 0, 0.8557], ["Si", "2a", 0.1222, 0, 0.9321], ["Si", "2a", 0.1537, 0, 0.7935], ["Si", "2a", 0.1549, 0, 0.2944], ["Si", "2a", 0.2475, 0, 0.3697], ["Si", "2a", 0.2467, 0, 0.8731], ["Si", "2a", 0.279, 0, 0.2312], ["Si", "2a", 0.2797, 0, 0.7366], ["Si", "2a", 0.372, 0, 0.3137], ["Si", "2a", 0.3721, 0, 0.8071], ["Si", "2a", 0.4039, 0, 0.6694], ["Si", "2a", 0.497, 0, 0.7498], ["Si", "2a", 0.4976, 0, 0.2463], ["Si", "2a", 0.5304, 0, 0.1109], ["Si", "2a", 0.623, 0, 0.1881], ["Si", "2a", 0.6228, 0, 0.6863], ["Si", "2a", 0.6539, 0, 0.5482], ["Si", "2a", 0.7482, 0, 0.1236], ["Si", "2a", 0.7762, 0, 0.9805], ["Si", "2a", 0.8741, 0, 0.5619], ["Si", "2a", 0.9033, 0, 0.4206], ["Si", "2a", 0.9959, 0, 0.4966]], "relaxed_in": "r²SCAN", "starting_structure": "a calculated one from the Open Quantum Materials Database"}, "values": {"host_band_gap_eV": 1.05, "stable_charges": [0], "transition_levels": [], "formation_energy_with_fermi_level_at_valence_band_top_eV": {"0": 2.25}, "formation_energy_with_fermi_level_in_mid_gap_eV": 2.25, "growth_for_these_energies": {"favours_the_defect": "most", "chemical_potentials_from_elements_at_0_K_eV": {"C": -0.6, "Ge": 0.0}, "in_equilibrium_with": ["the phases into which the crystal would decompose, in its place", "elemental Ge", "elemental Si", "solid SiC from the Materials Project"]}}, "ground_state": {"method": "r²SCAN", "program": "our DFT code", "energy_above_hull_meV_per_atom": 7, "magnetic_order": "none"}, "notes_on_the_results": {"notes": ["Charges from +2 to −2 were calculated, in a supercell of 96 atoms whose images lie 11.7 Å apart. There, at one mean-value k-point, away from Γ, VASP relaxed 17 defect structures with PBEsol, and then, with r²SCAN, the best at each charge that the defect held. A relaxation stops, often at its first step in the second functional, once it is predicted to gain under 4 meV more in the first or 8 meV in the second, and that gain is counted. One that runs out of steps may have up to 50 meV left. The size correction (after Kumagai and Oba) uses a static permittivity of 12.6 to 12.7 by axis. Of three sites it is on the one that is lowest at a charge of 0, by 0.11 and 0.32 eV in PBEsol. Its other charges were started only there, and on another site its levels may differ. Of the ten sites that Ge has, only three were calculated.", "Aligned by the mean electrostatic potential, HSE06's valence-band top lies 0.22 eV below r²SCAN's, and its conduction-band bottom 0.11 eV above r²SCAN's, whose gap is 0.72 eV with the supercell's settings. Unless it is said below, a deep level stays put while those edges move, so its depth changes by that edge's shift.", "The defect is neutral at every Fermi level, with no level in the gap.", "At a charge of 0, it has 4 Si at 2.02 Å, where Ge had 4 Si at 2.40 Å.", "These energies put the crystal 7 meV per atom above its competing phases of other formulas, which is within the functional's error, so it is taken as level with them, which narrows the chemical potentials' range or fixes them.", "The remaining notes are on the crystal's structure and ground state.", "At its size, the gap in r²SCAN is typically 20 to 40% too narrow, by our tests, and can be under half the real one."], "on_the_method": {"known_error": "This sort of defect wasn't checked systematically, but donors' levels deeper than 0.1 eV were 0.4 eV from measured ones on average, and anion vacancies' 0.6 eV; formation energies were 0.5 eV off for Schottky and Frenkel pairs, nearly all in halides, and a like calculation of neutral oxygen vacancies was 0.8 eV off."}}, "run_times": {"this_property": ["Our DFT code, r²SCAN single point (32 atoms, 20 k-points): 22 s on 4 vCPUs (AMD EPYC).", "Our DFT code, HSE06 single point with band energies (32 atoms, 20 k-points, bands at 3 k-points): 5.2 min on 32 vCPUs (AMD EPYC).", "Our DFT code, r²SCAN single point with band energies (32 atoms, 48 k-points, bands at 4 k-points): 17 s on 16 vCPUs (AMD EPYC).", "Our DFT code, r²SCAN DFPT Γ-point phonons, permittivity and Born charges with their ground state (32 atoms, 80 k-points, further k-points of its own for the field's response): 23 min on 16 vCPUs (AMD EPYC).", "pydefect, finite-size charge corrections, 12 runs: 2 to 3 s each on 4 vCPUs (AMD EPYC), summing to 29 s.", "Its runs, timed or not, include those on the perfect crystal, and any on an element, but not those behind its hull of competing phases."]}}